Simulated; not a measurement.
{"molecule": "WF5(NHMe)", "what": "The cross section and rate for the ionisation of pentafluoro(methylamido)tungsten by electrons, with its polarisability, in the gas", "formula": "CH4F5NW", "ligands": {"NHMe": "methylamido"}, "about": "Each species is calculated as one molecule in vacuum, in its lowest form found. Molecules are chosen to fill series, and some have never been made.", "series": ["The ions of WF5X, in the gas"], "method": {"structure": "The lowest form found of the neutral, a singlet, from starts that the learned potential OrbMol-v2 proposed. It was relaxed in ωB97X-D3(BJ), in PySCF.", "cross_section": "The binary-encounter-Bethe (BEB) model of Kim and Rudd (Phys. Rev. A 50, 3954), a formula with no fitted constant, on the binding and kinetic energies of Hartree–Fock orbitals from PySCF 2.15.1. Those are in def2-TZVP. The level with the largest share (99%) of the orbital that ωB97X-D3(BJ)'s ion lacks is moved to ωB97M-V's vertical ionisation energy, as is any that lies above that, and the others keep Hartree–Fock's energies, which are often too deep. The rates depend strongly on those levels, so they're rougher than the peak. It's the total over all the ions that a collision gives, but leaves out excitation followed by autoionisation. Orbitals of like energies are listed together. Atoms beyond Ne have that basis uncontracted, and SBKJC core potentials, after Huo and Kim (Chem. Phys. Lett. 319, 576). Ionisation from those cores is left out.", "on_G₀W₀'s_levels": "The same sum, on ωB97X-D3(BJ)'s orbitals in that basis, with their binding energies from PySCF's G₀W₀ (density-fitted, by analytic continuation), and with no level moved. Each estimates a band of the photoelectron spectrum, without spin–orbit coupling, though beyond about 20 eV a real band often breaks up into satellites. Levels that DFT puts deeper than 40 eV only keep DFT's energies, and are marked so. A level's make-up is Löwdin's, in the free atoms' orbitals.", "dipole_and_polarisability": "ωB97M-V without its VV10 term, in PySCF, with all electrons in x2c-TZVPPall and diffuse functions. The polarisability is the electronic part alone, from the dipole in small static fields."}, "checks_against_measurements": ["On 1 measured peak cross section of a transition metal's compound, BEB on Hartree–Fock's levels is off by 0.30 Å² (2.0%), but that is too few to judge. BEB on G₀W₀'s levels is off by 9.7%.", "The rates, and the cross sections away from the peak, aren't checked.", "On 23 measured first photoelectron bands of transition metals' compounds (mostly closed shells), G₀W₀ is off by a mean of 0.25 eV (2.6%) and at most 0.7 eV, which passes the limit of 5% that was set beforehand. Their deeper levels aren't checked.", "On 16 measured polarisabilities (of hydrides, halides, three metallocenes and OsO4), ωB97M-V is off by a mean of 0.31 Å³ (3.6%), which passes the limit of 6% that was set beforehand, as do its trends. It had no case like this one, so this counts as unchecked."], "vertical_ionisation_energy_eV": {"ωB97M-V": 10.73, "PBE0-D3(BJ)": 10.62, "r²SCAN-D4": 10.41, "B2GP-PLYP-D3(BJ)": 10.8}, "Hartree–Fock_orbitals_[binding_eV,kinetic_eV,electrons]": [[12.2, 46.5, 2, "moved to the ionisation energy"], [15.1, 42.9, 2], [16.8, 55.9, 2], [17.1, 82.9, 4], [17.4, 42.8, 2], [17.4, 86.2, 2], [17.9, 83.4, 6], [18.3, 68.0, 2], [19.0, 79.3, 6], [20.0, 69.5, 4], [20.6, 69.5, 4], [21.0, 61.8, 2], [21.8, 77.0, 2], [26.0, 39.8, 2], [33.5, 50.1, 2], [42.7, 107.8, 6], [43.9, 103.4, 4], [60.6, 50.7, 6], [101.2, 37.2, 2], [307.4, 435.9, 2], [425.4, 601.9, 2], [716.1, 1013.4, 10]], "BEB_cross_section_Å²": {"12 eV": 0.113, "15 eV": 0.382, "20 eV": 1.47, "30 eV": 5.25, "50 eV": 9.5, "70 eV": 11.3, "100 eV": 12.1, "200 eV": 11.1, "500 eV": 7.28, "1000 eV": 4.62}, "its_peak": {"eV": 111, "Å²": 12.2}, "BEB_rate_coefficient_for_Maxwellian_electrons_m³_per_s": {"kT = 2 eV": {"value": 6.8e-17, "with_the_methods'_highest_and_lowest_ionisation_energies": [6.6e-17, 8.1e-17]}, "kT = 3 eV": {"value": 7.2e-16, "with_the_methods'_highest_and_lowest_ionisation_energies": [7e-16, 7.9e-16]}, "kT = 5 eV": {"value": 6.6e-15, "with_the_methods'_highest_and_lowest_ionisation_energies": [6.6e-15, 6.9e-15]}, "kT = 10 eV": {"value": 5e-14, "with_the_methods'_highest_and_lowest_ionisation_energies": [5e-14, 5.1e-14]}}, "on_G₀W₀'s_levels": {"G₀W₀_levels_[binding_eV,kinetic_eV,electrons,make-up]": [[11.1, 51.6, 2, "57% N 2p"], [13.7, 54.6, 2, "29% N 2p, 24% F 2p"], [14.2, 90.6, 2, "98% F 2p"], [14.6, 89.4, 4, "98% F 2p"], [15.0, 67.5, 2, "61% F 2p"], [15.2, 85.2, 6, "93% F 2p"], [15.9, 54.5, 2, "46% F 2p, 29% C 2p"], [16.0, 85.2, 2, "88% F 2p"], [16.3, 63.8, 4, "60% F 2p"], [16.3, 72.7, 2, "77% F 2p"], [17.1, 61.1, 2, "60% F 2p, 26% W 5d"], [17.3, 67.5, 2, "63% F 2p"], [17.7, 69.5, 4, "70% F 2p, 22% W 5d"], [18.4, 57.8, 2, "43% F 2p, 21% N 2p"], [18.7, 68.3, 2, "58% F 2p"], [23.0, 40.9, 2, "32% C 2s, 32% H 1s"], [28.6, 50.7, 2, "52% N 2s"], [36.0, 108.6, 4, "94% F 2s"], [36.7, 107.4, 4, "90% F 2s"], [37.6, 104.0, 2, "83% F 2s"], [54.0, 50.3, 6, "96% W 5p", "DFT's"], [89.8, 37.5, 2, "97% W 5s", "DFT's"], [281.2, 435.5, 2, "99% C 1s", "DFT's"], [393.7, 601.4, 2, "100% N 1s", "DFT's"], [674.3, 1012.9, 10, "100% F 1s", "DFT's"]], "BEB_cross_section_Å²": {"12 eV": 0.0714, "15 eV": 0.408, "20 eV": 2.74, "30 eV": 7.4, "50 eV": 12.2, "70 eV": 14.2, "100 eV": 14.9, "200 eV": 13.3, "500 eV": 8.62, "1000 eV": 5.44}, "its_peak": {"eV": 104, "Å²": 14.9}, "BEB_rate_coefficient_for_Maxwellian_electrons_m³_per_s": {"kT = 2 eV": 8.3e-17, "kT = 3 eV": 1e-15, "kT = 5 eV": 9.9e-15, "kT = 10 eV": 7.1e-14}, "agreement": "Its first level, at 11.06 eV, is 3% above ωB97M-V's vertical ionisation energy. Its peak is 23% above that on Hartree–Fock's levels, and its rate at kT = 3 eV is 45% above theirs."}, "in_ωB97M-V": {"dipole_moment_D": 4.76, "mean_polarisability_Å³": 10.5}, "atoms_in_ωB97X-D3(BJ)_Å": "W 0.000 0.000 0.000; F -1.635 -0.296 0.865; F -1.019 -0.110 -1.554; F 0.365 -1.804 -0.045; F 0.667 0.150 1.731; F -0.087 1.838 -0.101; C 2.698 -0.783 -1.336; N 1.696 0.172 -0.888; H 2.368 -1.795 -1.115; H 3.649 -0.599 -0.827; H 2.853 -0.687 -2.415; H 1.968 1.126 -1.103", "run_times": ["ωB97X-D3(BJ) relaxations of a neutral species, with its vibrations, and its single points in four functionals and with spin–orbit coupling, and its ions at that structure, its Hartree–Fock orbitals and its dipole in small fields, in PySCF (12 atoms): 1,405 s on 8 vCPUs (Intel Xeon).", "ωB97X-D3(BJ) single points of a neutral and its cation, with the neutral's Hartree–Fock orbitals and G0W0 levels, in PySCF (12 atoms): 98 s on 8 vCPUs (Intel Xeon)."]}